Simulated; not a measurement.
{"formula": "ThRu4Sb12", "space_group": "Im-3", "property": "electric field gradients and quadrupole couplings", "method": {"name": "r²SCAN", "program": "dft", "known_error": "In our tests on 74 crystals, 83 quadrupole couplings of various elements lay typically 10% from the measured ones, and within 25% four times in five, though small ones can be far off."}, "notes": ["The gradients are for atoms at rest. Vzz is the tensor's principal value of largest size. A coupling is the size of eQVzz/h, for the isotope's tabulated quadrupole moment Q (Stone, IAEA, INDC(NDS)-0833, 2021).", "Spin–orbit coupling is left out, which can move the gradients at and beside Th and Sb. In our tests it moved some heavy elements' by next to nothing, and Bi's in Bi₂Se₃ by over half."], "caution": "The crystal's structure or ground state is in some doubt; see the notes after the results.", "values": {"sites": {"Th": {"Vzz_1e21_V_per_m2": 0.0}, "Ru": {"Vzz_1e21_V_per_m2": 4.92, "asymmetry": 0.0, "isotope": "101Ru", "quadrupole_coupling_size_MHz": 54.7, "highest_NQR_line_MHz": 16.4}, "Sb": {"Vzz_1e21_V_per_m2": -19.9, "asymmetry": 0.32, "Vzz_axis": "along ⟨100⟩", "isotope": "121Sb", "quadrupole_coupling_size_MHz": 261, "highest_NQR_line_MHz": 76.8}}}, "structure": {"cell": {"a": 9.317}, "sites": [["Th", "2a", 0, 0, 0], ["Ru", "8c", 0.25, 0.25, 0.25], ["Sb", "24g", 0, 0.1573, 0.339]], "relaxed_in": "r²SCAN", "starting_structure": "a calculated one from the Alexandria database"}, "ground_state": {"method": "r²SCAN", "program": "dft", "energy_above_hull_meV_per_atom": 0, "magnetic_order": "none"}, "notes_on_the_results": {"notes": ["By Löwdin's projections, Sb's p orbital along the axis of Vzz holds 1.18 electrons, and the two across it 1.04 each on average. These counts move charge from anions to cations, so they compare only between sites with like neighbours, and to about 0.03 electron. In our tests an imbalance of under 0.2 electron followed the gradient poorly.", "The remaining notes are on the crystal's structure and ground state.", "In r²SCAN, a gap as narrow as this crystal's is often half the real one, or less."]}, "run_times": {"this_property": ["r²SCAN single point with electric field gradients (17 atoms, 5×5×5 k-mesh): 31 s on 4 vCPUs (Intel Xeon).", "r²SCAN single point (17 atoms, 5×5×5 k-mesh): 50 s on 4 vCPUs (Intel Xeon).", "Together these used 5.4 vCPU-minutes."]}}